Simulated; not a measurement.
{"property": "hyperfine couplings of a paramagnetic defect, as ESR and ENDOR would see them", "host": "4H-SiC", "formula": "SiC", "defect": "B on a site of C next to B on a site of C", "symbol": "B_C–B_C", "charge": 1, "spin_S": "1/2", "lies_on": "the quasi-cubic site of C and the quasi-cubic site of C", "method": "Every coupling is calculated by DFT, and not measured, in the plane-wave PAW program VASP 6.6.1 (a patched build), with the tensors as in Szász, Hornos, Marsman and Gali (Phys. Rev. B 88, 075202). Each is under its method's name: the screened hybrid HSE06; DD-PBE0, an unscreened hybrid with a share of 1/ε∞ = 0.151 of exact exchange (with ε∞ from r²SCAN in our DFT code); the meta-GGA r²SCAN; or the GGA PBEsol. With less exact exchange a trapped carrier tends to spread further. The cell has 160 sites, on r²SCAN's lattice from our DFT code, with the Γ point alone, a cutoff of 400 eV and the PAW files B, C and Si_GW. The starting structure and the spin came from an earlier search over sites, shapes and spins, in r²SCAN and HSE06 in our DFT code. HSE06 relaxed it at that spin, aiming at forces under 0.05 eV/Å. Each method was then made self-consistent at that one structure and spin, from HSE06's orbitals. To show the one k-point's error, which is probably smaller in the hybrids, PBEsol was also run on a 2×2×2 Monkhorst–Pack mesh. The contact term includes VASP's perturbative term for the core's polarisation at B and C, which VASP finds with a GGA's potential in every method. It leaves out the frozen core's polarisation at Si. The calculation is scalar-relativistic, with no spin–orbit coupling, and so has no g shift and no orbital term. It has no vibrations either. Nuclear spins, moments and abundances are from EasySpin's table, after Stone (IAEA INDC(NDS)-0658 and 0650).", "lab_check": "For nuclei other than transition-metal guests' own, the method passed its check against 73 measured couplings of 45 centres: HSE06's median error in a coupling's size was 7%, with 65 within 30%. DD-PBE0's was 7%, r²SCAN's 10% and PBEsol's 19%. HSE06's median error in 16 measured quadrupole couplings' sizes was 8%, and 58 of 71 centres had the point group of their source's model. Signs weren't checked, and many of the measured values were read from abstracts or from others' tables. Another 8 measured centres have no finished calculation.", "known_error": "In tests in HSE06 on a few centres, the largest coupling of the atom with the most spin changed by up to 7% in a cell twice as large (5 centres, in SiC, AlN, Si₃N₄ and HfO₂), by up to 3% with a higher cutoff and finer grids (9 centres), and by under 1% when relaxed further (10). In the first two of those tests, weaker couplings changed by up to 11% and 6%. All of those were at the Γ point. For five more centres in smaller cells of InGaZnO₄, In₂O₃ and ZnO, three of them at a mean-value point, the higher cutoff and finer grids changed none by over 4%. In narrower gaps the spin reaches further, and the errors are larger: for Se⁺ in Si, in PBEsol, 512 sites on a mesh changed the nearest Si's coupling by about 20%, and a weaker one by over a factor of two. Each PAW file was tested on a few small radicals or free ions, against all-electron X2C in PySCF in the same functional, with the coupling's operator by our own code. Each isotope below has VASP's error in a for the worst test with s-like spin, and for the worst with pure p or d spin, whose a comes from polarisation alone, where there was such a test. Those errors are percentages of the all-electron HSE06 value, and a positive one lies on the side away from zero. With p or d spin, much of r²SCAN's and PBEsol's difference from HSE06 in a is this error in the core's treatment, so b and the atoms' spins compare the functionals more fairly. The field gradients weren't tested in that way. Quadrupole couplings of B, Zn, Ga, Ge and In may be somewhat off. Searching 61 defects again, with three times the random moves, found a lower state at 7 of their 183 stable charges (4%).", "definitions": "Couplings are for H = S·A·I, with the state's whole spin S, and include the sign of the isotope's magnetic moment. The isotropic part a is the contact term. The axial part b is half of the dipolar principal value of largest size, so an axial tensor has a + 2b along its axis and a − b across it. At g = 2, 28.0 MHz splits a line by 1 mT. Vzz is the electric field gradient's principal value of largest size, and η is |Vxx − Vyy|/|Vzz|. In the methods other than HSE06, b and Vzz are from the principal values whose axes lie nearest to HSE06's. An atom's spin is the net spin, in electrons, of all the space that is nearer to it than to any other atom, so a vacancy's is shared among its neighbours. The parts by angular momentum are those within its PAW sphere, which misses much of a diffuse orbital and can take in some of a neighbour's. Places are in Å from the defect's middle. They and the axes are in the Cartesian frame of the primitive cell below. A small v is a vacancy.", "notes": ["In HSE06 14% of the net spin lies on the half of the cell's atoms that are furthest from the defect and from its main spins, so its couplings probably depend on the cell's size.", "In PBEsol on the mesh a level is partly filled, or a filled one lies above an empty one, so there the state isn't a gapped ground state at this spin."], "structure_in_HSE06": {"in_words": "One B lies on a 4-fold site of C, with 4 Si at 1.94 to 2.12 Å. One B lies on a 4-fold site of C, with 4 Si at 1.94 to 2.12 Å. Those two atoms are 2.68 Å apart.", "atoms_as_element_x_y_z_spin": ["B -1.34 0.00 0.00 0.09", "B 1.34 0.00 0.00 0.14", "Si 1.51 -0.07 -1.93 0.00", "Si -1.51 -0.07 -1.94 0.00", "Si -1.53 1.79 0.74 0.01", "Si -0.01 -1.16 0.86 0.00", "Si 1.54 1.81 0.75 0.03", "Si 3.06 -1.00 0.74 0.02", "Si -3.05 -1.02 0.73 0.02"]}, "spin_on_all_atoms_by_element": {"HSE06": {"B": 0.23, "C": 0.65, "Si": 0.12}, "DD-PBE0": {"B": 0.21, "C": 0.67, "Si": 0.12}, "r²SCAN": {"B": 0.2, "C": 0.7, "Si": 0.1}, "PBEsol": {"B": 0.17, "C": 0.69, "Si": 0.14}, "PBEsol on the mesh": {"B": 0.18, "C": 0.65, "Si": 0.17}}, "isotopes": {"¹¹B": {"I": "3/2", "γ/2π_MHz/T": 13.663, "Q_barn": 0.04059, "natural_abundance_percent": 80.1, "tests_on_radicals": {"with s-like spin": {"all_electron_a_in_HSE06_MHz": 375, "VASP's_error_percent": {"HSE06": 1, "r²SCAN": 2, "PBEsol": 4}}, "with pure p spin": {"all_electron_a_in_HSE06_MHz": -22.0, "VASP's_error_percent": {"HSE06": 99, "r²SCAN": -81, "PBEsol": 5}}, "VASP's_error_in_b_in_HSE06_percent": 2}}, "¹³C": {"I": "1/2", "γ/2π_MHz/T": 10.708, "natural_abundance_percent": 1.07, "tests_on_radicals": {"with s-like spin": {"all_electron_a_in_HSE06_MHz": 288, "VASP's_error_percent": {"HSE06": 1, "r²SCAN": 9, "PBEsol": 5}}, "with pure p spin": {"all_electron_a_in_HSE06_MHz": 83.2, "VASP's_error_percent": {"HSE06": 5, "r²SCAN": 40, "PBEsol": 19}}, "VASP's_error_in_b_in_HSE06_percent": 3}}, "²⁹Si": {"I": "1/2", "γ/2π_MHz/T": -8.465, "natural_abundance_percent": 4.6832, "tests_on_radicals": {"with s-like spin": {"all_electron_a_in_HSE06_MHz": -416, "VASP's_error_percent": {"HSE06": 1, "r²SCAN": -5, "PBEsol": 2}}, "with pure p spin": {"all_electron_a_in_HSE06_MHz": -145, "VASP's_error_percent": {"HSE06": 3, "r²SCAN": -15, "PBEsol": 8}}, "VASP's_error_in_b_in_HSE06_percent": -1}}}, "about_the_shells": "No symmetry was imposed on the runs. The approximate point group has those of the crystal's operations that keep the nearby atoms within 0.07 Å (0.2 Å in a flexible network, if its bonds match), and the main spins and their couplings within 15%, in HSE06 or on a mesh if one was run. Spins and tensors are averaged over it, since the supercell and its k-point often have less symmetry than the defect. Where they split like nuclei by more than that, the group found is too low. A shell is the nuclei of one element that lie about as far from the defect's middle and whose principal values match within about 5% of the largest, by symmetry or by chance. Its values are their mean, and its place, neighbours and axis are those of one of them. Only the defect's own atoms, those with the most spin and the most strongly coupled are given, and none that lies nearly as close to the defect's image in the next cell. The values are for one frozen structure, whose spin can be gathered on fewer atoms than ESR finds. A real centre that hops or tunnels between like distortions shows their average, and one on another of the host's sites may differ.", "approximate_point_group": "C1", "shells": [{"nucleus": "¹¹B", "count": 1, "role": "the defect's own and the one with the most spin in HSE06", "place_Å": "1.34 0.00 0.00", "neighbours": "4 Si at 1.94 to 2.12 Å", "spin_on_each_atom": {"HSE06": 0.143, "DD-PBE0": 0.124, "r²SCAN": 0.114, "PBEsol": 0.093, "PBEsol on the mesh": 0.102}, "spin_in_its_sphere_in_HSE06": {"s": 0.005, "p": 0.084}, "isotropic_a_MHz": {"HSE06": 7.43, "DD-PBE0": 6.94, "r²SCAN": 16.2, "PBEsol": 6.06, "PBEsol on the mesh": 8.03}, "core's_part_of_a_in_HSE06_MHz": -14.1, "axial_b_MHz": {"HSE06": 11.1, "DD-PBE0": 9.45, "r²SCAN": 8.81, "PBEsol": 6.66, "PBEsol on the mesh": 6.52}, "principal_values_in_HSE06_MHz": [29.7, -4.22, -3.18], "axis_of_b_in_HSE06": "-0.28 0.96 -0.05", "quadrupole_coupling_eQVzz/h_MHz": {"HSE06": 2.67, "DD-PBE0": 2.62, "r²SCAN": 2.61, "PBEsol": 2.46, "PBEsol on the mesh": 2.49}, "η_in_HSE06": 0.58}, {"nucleus": "¹¹B", "count": 1, "role": "the defect's own", "place_Å": "-1.34 0.00 0.00", "from_the_nearest_atom_with_the_most_spin_Å": 2.68, "neighbours": "4 Si at 1.94 to 2.12 Å", "spin_on_each_atom": {"HSE06": 0.088, "DD-PBE0": 0.084, "r²SCAN": 0.082, "PBEsol": 0.073, "PBEsol on the mesh": 0.082}, "spin_in_its_sphere_in_HSE06": {"s": 0.003, "p": 0.051}, "isotropic_a_MHz": {"HSE06": 6.76, "DD-PBE0": 6.66, "r²SCAN": 13.9, "PBEsol": 6.87, "PBEsol on the mesh": 6.79}, "core's_part_of_a_in_HSE06_MHz": -8.56, "axial_b_MHz": {"HSE06": 8.05, "DD-PBE0": 7.14, "r²SCAN": 6.96, "PBEsol": 5.39, "PBEsol on the mesh": 5.14}, "principal_values_in_HSE06_MHz": [22.9, -2.63, 0.07], "axis_of_b_in_HSE06": "0.39 0.92 -0.09", "quadrupole_coupling_eQVzz/h_MHz": {"HSE06": 2.9, "DD-PBE0": 2.78, "r²SCAN": 2.72, "PBEsol": 2.52, "PBEsol on the mesh": 2.56}, "η_in_HSE06": 0.41}, {"nucleus": "¹³C", "count": 1, "place_Å": "0.01 2.65 0.06", "from_the_nearest_atom_with_the_most_spin_Å": 2.97, "neighbours": "4 Si at 1.88 to 1.90 Å", "spin_on_each_atom": {"HSE06": 0.128, "DD-PBE0": 0.113, "r²SCAN": 0.105, "PBEsol": 0.087, "PBEsol on the mesh": 0.085}, "spin_in_its_sphere_in_HSE06": {"s": 0.005, "p": 0.078}, "isotropic_a_MHz": {"HSE06": 20.5, "DD-PBE0": 16.8, "r²SCAN": 24.9, "PBEsol": 11.9, "PBEsol on the mesh": 14.4}, "core's_part_of_a_in_HSE06_MHz": -16.1, "axial_b_MHz": {"HSE06": 13.3, "DD-PBE0": 11.9, "r²SCAN": 11.0, "PBEsol": 9.16, "PBEsol on the mesh": 8.49}, "principal_values_in_HSE06_MHz": [47.1, 8.01, 6.47], "axis_of_b_in_HSE06": "-0.07 0.99 -0.08"}, {"nucleus": "²⁹Si", "count": 1, "place_Å": "1.54 1.81 0.75", "from_the_nearest_atom_with_the_most_spin_Å": 1.97, "neighbours": "3 C at 1.88 to 1.89 Å and 1 B at 1.97 Å", "spin_on_each_atom": {"HSE06": 0.026, "DD-PBE0": 0.024, "r²SCAN": 0.019, "PBEsol": 0.02, "PBEsol on the mesh": 0.021}, "spin_in_its_sphere_in_HSE06": {"s": -0.001, "p": 0.016, "d": 0.009}, "isotropic_a_MHz": {"HSE06": 15.0, "DD-PBE0": 11.5, "r²SCAN": 9.39, "PBEsol": 4.32, "PBEsol on the mesh": 3.21}, "axial_b_MHz": {"HSE06": -6.83, "DD-PBE0": -5.87, "r²SCAN": -5.1, "PBEsol": -4.35, "PBEsol on the mesh": -4.42}, "principal_values_in_HSE06_MHz": [22.3, 21.5, 1.37], "axis_of_b_in_HSE06": "-0.08 0.97 0.22"}, {"nucleus": "²⁹Si", "count": 1, "place_Å": "-0.01 -1.16 0.86", "from_the_nearest_atom_with_the_most_spin_Å": 1.98, "neighbours": "2 C at 1.83 to 1.84 Å and 2 B at 1.97 to 1.98 Å", "spin_on_each_atom": {"HSE06": -0.004, "DD-PBE0": 0.001, "r²SCAN": 0.001, "PBEsol": 0.009, "PBEsol on the mesh": 0.011}, "spin_in_its_sphere_in_HSE06": {"s": -0.002, "p": -0.008, "d": 0.006}, "isotropic_a_MHz": {"HSE06": 13.7, "DD-PBE0": 10.4, "r²SCAN": 9.11, "PBEsol": 3.86, "PBEsol on the mesh": 4.55}, "axial_b_MHz": {"HSE06": 3.26, "DD-PBE0": 2.37, "r²SCAN": 2.05, "PBEsol": 1.02, "PBEsol on the mesh": 0.95}, "principal_values_in_HSE06_MHz": [20.2, 12.5, 8.32], "axis_of_b_in_HSE06": "0.99 -0.17 0.04"}, {"nucleus": "²⁹Si", "count": 1, "place_Å": "-1.53 1.79 0.74", "from_the_nearest_atom_with_the_most_spin_Å": 3.46, "neighbours": "3 C at 1.88 to 1.89 Å and 1 B at 1.95 Å", "spin_on_each_atom": {"HSE06": 0.013, "DD-PBE0": 0.013, "r²SCAN": 0.012, "PBEsol": 0.014, "PBEsol on the mesh": 0.015}, "spin_in_its_sphere_in_HSE06": {"s": -0.001, "p": 0.007, "d": 0.006}, "isotropic_a_MHz": {"HSE06": 13.2, "DD-PBE0": 10.7, "r²SCAN": 9.84, "PBEsol": 5.11, "PBEsol on the mesh": 5.1}, "axial_b_MHz": {"HSE06": -3.68, "DD-PBE0": -3.57, "r²SCAN": -3.39, "PBEsol": -3.17, "PBEsol on the mesh": -3.23}, "principal_values_in_HSE06_MHz": [17.2, 16.6, 5.83], "axis_of_b_in_HSE06": "0.04 0.98 0.20"}, {"nucleus": "¹³C", "count": 1, "place_Å": "0.00 -2.82 0.06", "from_the_nearest_atom_with_the_most_spin_Å": 3.12, "neighbours": "4 Si at 1.84 to 1.91 Å", "spin_on_each_atom": {"HSE06": 0.044, "DD-PBE0": 0.044, "r²SCAN": 0.044, "PBEsol": 0.041, "PBEsol on the mesh": 0.039}, "spin_in_its_sphere_in_HSE06": {"s": 0.002, "p": 0.028}, "isotropic_a_MHz": {"HSE06": 4.75, "DD-PBE0": 3.92, "r²SCAN": 7.78, "PBEsol": 2.96, "PBEsol on the mesh": 3.68}, "core's_part_of_a_in_HSE06_MHz": -5.93, "axial_b_MHz": {"HSE06": 5.5, "DD-PBE0": 5.34, "r²SCAN": 5.32, "PBEsol": 4.69, "PBEsol on the mesh": 4.12}, "principal_values_in_HSE06_MHz": [15.7, -1.08, -0.41], "axis_of_b_in_HSE06": "0.04 1.00 0.03"}, {"nucleus": "¹³C", "count": 1, "place_Å": "3.06 -2.75 0.06", "from_the_nearest_atom_with_the_most_spin_Å": 3.24, "neighbours": "4 Si at 1.88 to 1.90 Å", "spin_on_each_atom": {"HSE06": 0.047, "DD-PBE0": 0.041, "r²SCAN": 0.038, "PBEsol": 0.032, "PBEsol on the mesh": 0.025}, "spin_in_its_sphere_in_HSE06": {"s": 0.002, "p": 0.029}, "isotropic_a_MHz": {"HSE06": 4.54, "DD-PBE0": 3.47, "r²SCAN": 6.76, "PBEsol": 1.98, "PBEsol on the mesh": 2.92}, "core's_part_of_a_in_HSE06_MHz": -6.14, "axial_b_MHz": {"HSE06": 5.41, "DD-PBE0": 4.79, "r²SCAN": 4.48, "PBEsol": 3.61, "PBEsol on the mesh": 2.62}, "principal_values_in_HSE06_MHz": [15.4, -0.88, -0.86], "axis_of_b_in_HSE06": "-0.37 0.93 -0.03"}], "agreement_between_methods": {"about": "Each is against HSE06. The overlap is 1 − Σ|s − s′|/Σ(|s| + |s′|) over all atoms, and is 1 where their spins are the same. The counts and the mean are over the shells above that have a principal value of 5 MHz or more in HSE06, and the mean is of the changes' sizes, in the principal value whose axis lies nearest to that of HSE06's largest.", "DD-PBE0": {"overlap_of_the_atoms'_spins": 0.94, "shells_with_the_same_sign_of_a": "8 of 8", "same_strongest_shell": true, "mean_change_in_the_largest_principal_value_percent": 15}, "r²SCAN": {"overlap_of_the_atoms'_spins": 0.9, "shells_with_the_same_sign_of_a": "8 of 8", "same_strongest_shell": true, "mean_change_in_the_largest_principal_value_percent": 18}, "PBEsol": {"overlap_of_the_atoms'_spins": 0.83, "shells_with_the_same_sign_of_a": "8 of 8", "same_strongest_shell": true, "mean_change_in_the_largest_principal_value_percent": 42}}, "host_crystal": {"space_group": "P6_3mc", "primitive_cell_Å": ["3.0779 0.0000 0.0000", "-1.5390 2.6655 0.0000", "0.0000 0.0000 10.0772"], "supercell_matrix": [[0, 4, 0], [2, -1, -1], [-5, -2, 0]], "nearest_image_Å": 12.3}, "run_times": ["a rough start in PBEsol or PBEsol+U, an HSE06 relaxation, and the couplings in HSE06 and then in the three other methods, and in PBEsol on a mesh, in VASP (160 atoms): 4,043 s on 16 vCPUs (AMD EPYC)."]}